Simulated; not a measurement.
{"material": "amorphous Si₅₃Mg₄₇ oxide", "family": "silicate glasses and oxynitrides", "design": {"base": "Si", "second": "Mg", "second_percent": 47, "third": null, "third_percent": 0, "fourth": null, "fourth_percent": 0, "nitrogen": 0}, "nominal_atomic_percent": {"Mg": 18.58, "O": 60.47, "Si": 20.95}, "method": "One cell of this glass, which learned potentials quenched from the melt and DFT then relaxed. One cell's values scatter about the glass's. Springs kept the hot anions from pairing. So fast a quench leaves more disorder than a real glass has, and the composition may really crystallise or unmix. VASP then calculated the cells in r²SCAN+rVV10 at one k-point, without spin. A cell counts as relaxed if no force is over 0.15 eV/Å. A learned potential proposes how the ions follow a strain or a field, and directions in which it slides are pinned. That can leave one cell's modulus a fifth too high. The moduli are Voigt's averages, an upper bound. Neighbours are counted within 1.32 times the cation's usual distance to its three nearest anions, and their means are over the cations. The mean bond length averages each kind of bond's median. The formation energy is from the elements' crystals and molecules, whose runs had their own cutoff and k-meshes, with no correction. The electrons' responses are plain r²SCAN's. The spectrum is of independent electrons on a finer mesh, with the empty bands raised by HSE06's shift. Tauc's line is fitted where α is 30,000 to 200,000 per cm, and no gap is given where it ends well below the cells' lowest transitions. The index is at 633 nm, from ε∞ in a finite field, with that spectrum's dispersion.", "check_against_measurements": {"summary": "Against measurements on dense films and bulk glasses of oxides and oxynitrides, this method's mean error, and its root-mean-square error in a change, were: density 1% low and 5% (45 cases); Young's modulus 18% low and 21% (29 cases); index 1% high and 3% (34 cases); dielectric constant κ 3% low and 37% (76 cases); Tauc gap 13% low and 23% (31 cases, and 1 with no value). Over amorphous materials of all sorts, they were 1% high and 2% for 50 bond lengths, and 1% high and 13% for 53 coordination numbers. No formation energy or thermal conductivity was compared.", "properties": {"density": {"bar": "met", "least_change_taken_as_resolved": "12%"}, "Young's modulus": {"bar": "missed, with an error in a change of 21% (23% among films), against a bar of 11% and 64% for predicting no change", "least_change_taken_as_resolved": "26%"}, "refractive index": {"bar": "missed, with an error in a change of 4.1% among films, against a bar of 3.5% and 19% for predicting no change", "least_change_taken_as_resolved": "7%"}, "dielectric constant κ": {"bar": "missed, with an error in a change of 37% (45% among films), against a bar of 15% and 90% for predicting no change", "least_change_taken_as_resolved": "57%"}, "Tauc gap": {"bar": "missed, with an error in a change of 23%, against a bar of 9% and 39% for predicting no change", "least_change_taken_as_resolved": "26%"}, "mean bond length": {"bar": "missed, with an error in a change of 2.7% among films, against a bar of 2% and 22% for predicting no change", "least_change_taken_as_resolved": "4%"}, "mean coordination number": {"bar": "missed, with an error in a change of 13% (15% among films), against a bar of 10% and 69% for predicting no change", "least_change_taken_as_resolved": "17%"}}}, "atoms_in_the_cell": {"Mg": 19, "O": 61, "Si": 21}, "density_g_per_cm3": 2.789, "youngs_modulus_gpa": 96.182, "mean_coordination": 4.525, "mean_bond_length_angstrom": 1.854, "formation_energy_ev_per_atom": -2.998, "static_dielectric_constant": 7.162, "refractive_index": 1.589, "tauc_gap_ev": 5.926, "bulk_modulus_gpa": 78.078, "shear_modulus_gpa": 37.145, "electronic_dielectric_constant": 2.493, "hse06_gap_between_levels_at_gamma_ev": 5.353, "failures": [], "structure_from_the_learned_potential": {"cubic_cell_side_angstrom": 10.668, "positions_angstrom": {"Mg": [[6.601, 1.042, 4.726], [5.737, 8.68, 3.959], [4.457, 0.938, 7.165], [0.902, 9.377, 2.509], [9.568, 2.525, 6.148], [4.998, 3.281, 9.933], [1.571, 2.736, 4.471], [0.278, 10.213, 5.036], [6.602, 8.467, 0.74], [0.418, 6.333, 1.043], [2.741, 8.601, 7.162], [10.21, 5.038, 4.3], [2.783, 3.963, 7.84], [10.559, 9.181, 8.016], [8.266, 9.613, 2.743], [3.73, 5.815, 5.286], [6.063, 5.672, 0.457], [9.56, 4.101, 1.016], [6.902, 3.064, 1.695]], "O": [[7.943, 7.566, 5.848], [10.501, 3.044, 3.793], [5.309, 2.158, 5.824], [7.421, 9.793, 4.607], [3.274, 1.764, 4.262], [5.907, 0.975, 0.51], [0.861, 4.286, 0.813], [2.812, 3.041, 1.957], [5.901, 7.395, 7.858], [1.361, 5.803, 4.271], [10.377, 10.466, 9.881], [3.884, 0.282, 2.135], [8.018, 5.634, 4.177], [4.688, 3.931, 3.79], [1.693, 5.366, 8.6], [9.826, 5.793, 2.492], [1.226, 1.715, 0.257], [7.254, 7.004, 10.298], [1.893, 10.438, 3.78], [4.813, 7.364, 1.093], [7.478, 5.044, 1.702], [0.021, 8.506, 1.035], [6.105, 1.603, 2.924], [3.405, 5.559, 2.286], [7.723, 0.991, 9.158], [9.855, 0.287, 3.244], [5.164, 3.92, 1.189], [9.332, 8.242, 9.392], [7.097, 3.331, 10.262], [4.387, 9.651, 7.447], [2.935, 3.804, 5.592], [5.25, 5.204, 9.431], [1.31, 8.013, 8.542], [2.4, 7.81, 2.639], [3.021, 3.358, 9.941], [0.602, 1.563, 5.792], [2.236, 6.837, 0.22], [8.349, 3.238, 7.841], [7.052, 5.131, 6.434], [1.439, 10.156, 6.987], [4.248, 5.304, 7.086], [0.401, 8.366, 4.185], [6.965, 9.676, 7.126], [9.672, 4.492, 6.152], [7.715, 7.65, 2.505], [9.559, 2.506, 10.116], [6.162, 9.677, 2.258], [9.505, 9.668, 6.391], [3.62, 7.241, 8.708], [9.622, 5.823, 10.556], [2.775, 1.858, 7.378], [2.781, 7.625, 5.393], [6.012, 9.618, 9.516], [0.358, 1.618, 8.288], [5.607, 6.818, 4.773], [4.595, 10.198, 4.556], [5.226, 1.541, 8.823], [8.683, 5.976, 8.201], [8.312, 9.682, 0.756], [8.735, 2.506, 2.047], [8.395, 1.876, 4.736]], "Si": [[8.114, 2.564, 9.332], [8.677, 6.7, 9.644], [5.497, 0.448, 1.989], [1.673, 7.368, 4.223], [3.413, 0.215, 3.71], [6.215, 0.587, 9.638], [2.105, 6.765, 9.175], [9.644, 9.216, 0.044], [4.831, 6.201, 8.268], [4.176, 2.929, 4.993], [0.07, 1.396, 9.871], [4.021, 4.073, 2.287], [8.237, 6.134, 2.617], [9.374, 1.893, 3.395], [1.403, 1.1, 7.136], [1.984, 3.196, 0.496], [7.044, 6.311, 5.308], [8.464, 4.786, 7.171], [8.031, 9.172, 5.992], [5.755, 8.996, 7.977], [3.315, 6.976, 1.499]]}}, "structure_relaxed_by_dft": {"cubic_cell_side_angstrom": 10.648, "positions_angstrom": {"Mg": [[6.604, 1.051, 4.728], [5.716, 8.65, 3.943], [4.457, 0.932, 7.15], [0.866, 9.395, 2.503], [9.552, 2.525, 6.128], [4.997, 3.26, 9.911], [1.584, 2.734, 4.42], [0.278, 10.201, 5.032], [6.585, 8.442, 0.744], [0.418, 6.326, 1.065], [2.732, 8.596, 7.151], [10.21, 5.029, 4.294], [2.775, 3.949, 7.831], [10.539, 9.168, 7.995], [8.248, 9.587, 2.734], [3.668, 5.806, 5.282], [6.064, 5.644, 0.448], [9.539, 4.101, 1.018], [6.891, 3.052, 1.7]], "O": [[7.929, 7.543, 5.839], [10.487, 3.044, 3.766], [5.316, 2.154, 5.823], [7.41, 9.771, 4.589], [3.283, 1.75, 4.274], [5.894, 0.984, 0.508], [0.86, 4.285, 0.825], [2.8, 3.037, 1.982], [5.891, 7.373, 7.836], [1.379, 5.795, 4.261], [10.36, 10.454, 9.861], [3.868, 0.285, 2.131], [7.978, 5.607, 4.171], [4.702, 3.918, 3.785], [1.68, 5.345, 8.585], [9.81, 5.783, 2.502], [1.229, 1.707, 0.278], [7.233, 6.988, 10.276], [1.876, 10.427, 3.779], [4.809, 7.353, 1.088], [7.479, 5.02, 1.69], [0.007, 8.491, 1.038], [6.097, 1.601, 2.928], [3.406, 5.552, 2.285], [7.728, 0.982, 9.147], [9.846, 0.278, 3.218], [5.157, 3.905, 1.186], [9.309, 8.235, 9.367], [7.088, 3.33, 10.242], [4.374, 9.631, 7.445], [2.926, 3.805, 5.563], [5.243, 5.18, 9.409], [1.305, 8.002, 8.525], [2.391, 7.802, 2.632], [3.025, 3.346, 9.939], [0.609, 1.578, 5.771], [2.227, 6.825, 0.221], [8.34, 3.226, 7.822], [7.024, 5.11, 6.431], [1.436, 10.145, 6.967], [4.231, 5.287, 7.063], [0.379, 8.355, 4.166], [6.95, 9.661, 7.11], [9.654, 4.489, 6.13], [7.69, 7.631, 2.498], [9.556, 2.518, 10.096], [6.145, 9.657, 2.251], [9.488, 9.657, 6.378], [3.612, 7.216, 8.696], [9.613, 5.825, 10.545], [2.786, 1.866, 7.359], [2.76, 7.635, 5.388], [6.006, 9.59, 9.505], [0.372, 1.628, 8.274], [5.577, 6.805, 4.769], [4.582, 10.158, 4.551], [5.237, 1.534, 8.793], [8.666, 5.962, 8.186], [8.28, 9.676, 0.75], [8.717, 2.492, 2.028], [8.394, 1.863, 4.721]], "Si": [[8.109, 2.56, 9.316], [8.662, 6.693, 9.624], [5.484, 0.451, 1.986], [1.663, 7.372, 4.207], [3.403, 0.206, 3.71], [6.216, 0.579, 9.624], [2.093, 6.747, 9.157], [9.616, 9.21, 0.039], [4.823, 6.179, 8.247], [4.181, 2.925, 4.993], [0.081, 1.401, 9.856], [4.021, 4.065, 2.293], [8.216, 6.116, 2.619], [9.366, 1.886, 3.375], [1.41, 1.111, 7.114], [1.982, 3.191, 0.513], [7.014, 6.293, 5.304], [8.447, 4.774, 7.155], [8.016, 9.152, 5.976], [5.744, 8.975, 7.967], [3.309, 6.968, 1.495]]}}, "run_times": ["melt and quench on the learned potential PET-MAD-S 1.6 (with VASP's single points, to correct its pressure), 6 runs (99 to 101 atoms): 6,031 to 6,284 s each on 4 vCPUs (AMD EPYC).", "r²SCAN+rVV10 relaxation in VASP, 6 runs (99 to 101 atoms): 242 to 453 s each on 16 vCPUs (AMD EPYC, Intel Xeon).", "r²SCAN response to a field in VASP, 4 runs (99 to 101 atoms): 448 to 1,061 s each on 16 vCPUs (AMD EPYC, Intel Xeon).", "r²SCAN+rVV10 force constants in VASP, 4 runs (99 to 101 atoms): 392 to 610 s each on 16 vCPUs (AMD EPYC, Intel Xeon).", "r²SCAN+rVV10 elastic constants in VASP, 6 runs (99 to 101 atoms): 610 to 1,135 s each on 16 vCPUs (AMD EPYC, Intel Xeon).", "HSE06 levels in VASP, 4 runs (99 to 101 atoms): 79 to 139 s each on 16 vCPUs (AMD EPYC).", "r²SCAN optical spectrum in VASP, 4 runs (99 to 101 atoms): 276 to 463 s each on 16 vCPUs (AMD EPYC, Intel Xeon).", "r²SCAN response to a field in VASP (again, by damped steps, as the Born charges had missed their sum rule) (101 atoms): 1,503 s on 16 vCPUs (AMD EPYC)."]}